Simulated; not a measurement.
{"formula": "Zr2InSb3", "space_group": "P-4m2", "property": "electric field gradients and quadrupole couplings", "method": {"name": "r²SCAN", "program": "dft", "known_error": "In our tests on 74 crystals, 83 quadrupole couplings of various elements lay typically 10% from the measured ones, and within 25% four times in five, though small ones can be far off."}, "notes": ["The gradients are for atoms at rest. Vzz is the tensor's principal value of largest size. A coupling is the size of eQVzz/h, for the isotope's tabulated quadrupole moment Q (Stone, IAEA, INDC(NDS)-0833, 2021). A site's number counts its element's sites in the structure's order.", "Spin–orbit coupling is left out, which can move the gradients at and beside In and Sb. In our tests it moved some heavy elements' by next to nothing, and Bi's in Bi₂Se₃ by over half."], "caution": "Some of these results are doubtful; see the notes after them.", "values": {"sites": {"Zr": {"Vzz_1e21_V_per_m2": 1.48, "asymmetry": 0.35, "isotope": "91Zr", "quadrupole_coupling_size_MHz": 6.31, "highest_NQR_line_MHz": 1.85}, "In": {"Vzz_1e21_V_per_m2": -15.8, "asymmetry": 0.0, "isotope": "115In", "quadrupole_coupling_size_MHz": 296, "highest_NQR_line_MHz": 49.3}, "Sb1": {"Vzz_1e21_V_per_m2": -17.2, "asymmetry": 0.0, "Vzz_axis": "along c", "isotope": "121Sb", "quadrupole_coupling_size_MHz": 225, "highest_NQR_line_MHz": 67.6}, "Sb2": {"Vzz_1e21_V_per_m2": 5.03, "asymmetry": 0.7, "Vzz_axis": "along c (towards a neighbouring Zr)", "isotope": "121Sb", "quadrupole_coupling_size_MHz": 66.1, "highest_NQR_line_MHz": 18.4}}}, "structure": {"cell": {"a": 4.042, "c": 8.817}, "sites": [["Zr", "2g", 0, 0.5, 0.2691], ["In", "1a", 0, 0, 0], ["Sb", "1b", 0.5, 0.5, 0], ["Sb", "2g", 0, 0.5, 0.6188]], "relaxed_in": "r²SCAN", "starting_structure": "a calculated one from the Alexandria database"}, "ground_state": {"method": "r²SCAN", "program": "dft", "energy_above_hull_meV_per_atom": 43, "magnetic_order": "none"}, "notes_on_the_results": {"notes": ["At Sb2, a coarser mesh of k-points changes the gradient by 9%.", "By Löwdin's projections, Sb1's p orbital along the axis of Vzz holds 1.31 electrons, and the two across it 1.08 each on average; Sb2's p orbital along the axis of Vzz holds 1.16 electrons, and the two across it 1.20 each on average. These counts move charge from anions to cations, so they compare only between sites with like neighbours, and to about 0.03 electron. In our tests such counts followed large changes of a gradient, but not always those of about 10%.", "At Zr and In, a coarser mesh of k-points may change the gradient by up to a quarter, or by 0.04 × 10²¹ V/m² where it is small."]}, "run_times": {"this_property": ["r²SCAN single point with electric field gradients (6 atoms, 2,700 k-points): 15 s on 16 vCPUs (AMD EPYC).", "r²SCAN single point with electric field gradients (6 atoms, 1,210 k-points): 26 s on 4 vCPUs (AMD EPYC).", "r²SCAN single point (6 atoms, 576 k-points): 25 s on 4 vCPUs (AMD EPYC).", "Together these used 7.4 vCPU-minutes."]}}